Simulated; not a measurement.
{"material": "WRh₃ on GaN(000-1)", "family": "contacts to nitride semiconductors", "design": {"semiconductor": "GaN", "face": "(000-1)", "contact": "WRh3"}, "name": "WRh₃ on GaN(000-1)", "semiconductor": "GaN", "semiconductor_face": "(000-1)", "contact": "WRh3", "contact_structure": "relaxed from COD 1523678", "contact_space_group": "P6_3/mmc", "spin": "none, so any magnetic order is left out", "terminating_element": null, "segregated_element": null, "method": "Periodic cells of alternating semiconductor and contact, each with two interfaces and its own orientation of the contact, which takes the strain. The learned potential PET-MAD chose each cell's endings and arrangement. Our DFT code then relaxed all but the semiconductor's middle in r²SCAN (PAW, 480 eV). A barrier joins r²SCAN's Fermi level to the bulk's HSE06 band edges through the electrostatic potential in that middle, with spin–orbit coupling in the valence edge. It is the named face's, and the interface energy is the mean of that face's and the opposite one's. The interface energy is against the bulk semiconductor and the strained contact, whose strain energy is the learned potential's, at the chemical potentials given, which are in the middle of any range that is left free, and against the pure element for any added atoms. That with no reservoir has each cell at the potentials that favour it least, of those that the two crystals allow. A relaxation has settled once its forces are under 0.12 eV/Å and the next step promises under 0.03 eV, or once they are under 0.35 eV/Å and two steps have gained under 0.03 eV.", "check_against_measurements": {"summary": "This method failed its comparison with measurements on such contacts. Against published electron barriers of 13 contacts on GaN and AlN, it was 1.16 eV off (root mean square), though studies of n-type and p-type layers differ by more than that among themselves. Within one study, the difference between two contacts was 1.00 eV off, which is worse than the 0.42 eV of predicting none. AlGaN₂, BN, most compounds and interface energies are unchecked. That comparison came before the search was made to favour stoichiometric faces, and a rerun of most of its cases was still worse than predicting none. The calculated gaps of GaN and AlN are 3.15 and 5.61 eV, against a measured 3.43 (Liu et al., MRS Proceedings) and 6.02 (Physical Review B 82, 075208, 2010). So these values are this method's, and aren't known to be a real contact's.", "properties": {}}, "notes": ["on this polar face the barrier is rough, as the potential's slope in the semiconductor's middle is followed in a straight line to the face", "every interface is clean and at 0 K; the search lets the outer 3 to 4 Å of each crystal mix, which for a reactive metal can take up most or all of the contact, as that may be only 11 Å thick", "the search is short and can miss the lowest arrangement, and the barriers have no image lowering or band bending", "the k-mesh is shifted to leave out the zone's centre, so states at a band's very edge aren't sampled; a negative barrier means that the Fermi level lies in the band, and its size is rough", "VASP supplied the band edges' small steps from the k-mesh to the true extrema, and the spin–orbit shift", "in choosing the cells, any more or less N than a stoichiometric face has was priced at whichever end of the semiconductor's range of chemical potentials favours it least", "the search could add or remove outer atoms, so the element that meets the contact needn't be the one that usually ends this face"], "caution": "Some of these results are doubtful; see the notes after them.", "electron_barrier_eV": 1.51, "hole_barrier_eV": 1.64, "hse06_band_gap_eV": 3.15, "interface_energy_J_per_m2": 1.35, "interface_energy_with_no_reservoir_J_per_m2": 2.17, "values_are": "means over the cells", "cells_without_a_result": 0, "barrier_standard_error_eV": 0.27, "barrier_standard_error_is": "from the 0.27 eV by which such a contact's cells usually scatter", "chemical_potentials_against_the_elements_eV": {"Ga": -0.65, "N": -0.65, "W": -0.56, "Rh": -0.19}, "cells": [{"contact_face": "(0001)", "contact_strains_percent": [1.0, 1.0], "area_angstrom2": 26.4, "formula": "Ga27N24Rh25W7", "electron_barrier_eV": 1.51, "hole_barrier_eV": 1.64, "interface_energy_J_per_m2": 1.35, "rough_electron_barrier_at_the_opposite_face_eV": 1.58, "k_mesh": [6, 6, 1], "largest_force_eV_per_angstrom": 0.047, "relaxation_settled": true, "thickest_mixed_layer_angstrom": 2.1, "contact_atoms": 32, "contact_atoms_over_3.6_angstrom_from_the_semiconductors": 20, "structure_from_the_learned_potential": {"lattice_angstrom": [[4.783, 2.761, 0.0], [-4.783, 2.761, 0.0], [0.297, 2.06, 40.261]], "species": ["W", "Rh", "Rh", "Rh", "W", "Rh", "Rh", "Rh", "Ga", "Ga", "Ga", "N", "N", "N", "Ga", "Ga", "Ga", "N", "N", "N", "Ga", "Ga", "Ga", "N", "N", "N", "Ga", "Ga", "Ga", "N", "N", "N", "Ga", "Ga", "Ga", "N", "N", "N", "Ga", "Ga", "Ga", "N", "N", "N", "Ga", "Ga", "Ga", "N", "N", "N", "Ga", "Ga", "Ga", "N", "N", "N", "Ga", "Ga", "Rh", "Rh", "Rh", "Rh", "Ga", "Rh", "Rh", "Rh", "W", "Rh", "Rh", "Rh", "W", "Rh", "Rh", "W", "Rh", "Rh", "Rh", "Rh", "W", "Rh", "Rh", "W", "Rh"], "cartesian_positions_angstrom": [[0.001, 3.679, -15.184], [-2.374, 2.298, -15.258], [2.384, 2.313, -15.258], [-0.01, 0.902, -15.257], [3.187, 3.679, -13.193], [-1.583, 3.703, -13.104], [0.77, 2.292, -13.103], [0.819, 5.036, -13.103], [0.009, 5.488, -10.736], [-1.568, 2.78, -10.735], [1.565, 2.768, -10.738], [3.19, 3.678, -10.112], [-3.187, 3.679, -10.056], [0.002, 3.678, -9.998], [-1.594, 0.917, -8.111], [1.595, 0.917, -8.098], [0.0, 3.679, -8.07], [1.603, 2.757, -7.462], [-0.003, 0.004, -7.463], [-1.6, 2.751, -7.463], [-1.596, 2.757, -5.506], [-0.001, 0.003, -5.506], [1.599, 2.76, -5.506], [-3.188, 3.68, -4.872], [3.188, 3.68, -4.869], [-0.0, 3.68, -4.876], [-3.188, 3.682, -2.917], [3.188, 3.682, -2.917], [0.0, 3.682, -2.917], [-1.594, 2.761, -2.277], [0.0, 0.0, -2.277], [1.594, 2.761, -2.277], [-1.594, 2.761, -0.32], [0.0, 0.0, -0.32], [1.594, 2.761, -0.32], [-3.188, 3.682, 0.32], [3.188, 3.682, 0.32], [0.0, 3.682, 0.32], [-3.188, 3.682, 2.277], [3.188, 3.682, 2.277], [0.0, 3.682, 2.277], [-1.594, 2.761, 2.917], [0.0, 0.0, 2.917], [1.594, 2.761, 2.917], [-1.597, 2.767, 4.865], [0.005, 0.004, 4.869], [1.595, 2.76, 4.868], [-3.186, 3.684, 5.526], [3.187, 3.687, 5.497], [-0.001, 3.681, 5.5], [-1.573, 0.924, 7.443], [0.004, 3.702, 7.448], [-3.197, 3.676, 7.492], [-4.784, 2.765, 8.077], [1.593, 2.774, 8.076], [-1.585, 2.756, 8.101], [1.802, 2.927, 9.989], [-1.362, 2.855, 10.027], [-0.496, 5.226, 10.094], [0.284, 3.034, 11.968], [-2.032, 1.504, 11.973], [-2.107, 4.29, 12.055], [0.439, 0.295, 12.197], [1.128, 4.346, 14.215], [1.091, 1.638, 14.234], [3.488, 2.959, 14.231], [-1.299, 2.949, 14.158], [0.285, 2.985, 16.365], [-2.084, 1.592, 16.363], [2.691, 1.579, 16.36], [0.305, 0.211, 16.333], [1.093, 1.588, 18.518], [1.095, 4.365, 18.521], [-1.298, 2.975, 18.517], [3.498, 2.973, 18.519], [0.293, 2.972, 20.681], [-2.092, 1.599, 20.682], [2.694, 1.593, 20.682], [0.3, 0.215, 20.682], [1.096, 1.583, 22.846], [1.083, 4.364, 22.845], [-1.297, 2.978, 22.822], [3.498, 2.984, 22.846]]}, "structure_relaxed_in_r2scan": {"lattice_angstrom": [[4.783, 2.761, 0.0], [-4.783, 2.761, 0.0], [0.302, 2.049, 40.232]], "species": ["W", "Rh", "Rh", "Rh", "W", "Rh", "Rh", "Rh", "Ga", "Ga", "Ga", "N", "N", "N", "Ga", "Ga", "Ga", "N", "N", "N", "Ga", "Ga", "Ga", "N", "N", "N", "Ga", "Ga", "Ga", "N", "N", "N", "Ga", "Ga", "Ga", "N", "N", "N", "Ga", "Ga", "Ga", "N", "N", "N", "Ga", "Ga", "Ga", "N", "N", "N", "Ga", "Ga", "Ga", "N", "N", "N", "Ga", "Ga", "Rh", "Rh", "Rh", "Rh", "Ga", "Rh", "Rh", "Rh", "W", "Rh", "Rh", "Rh", "W", "Rh", "Rh", "W", "Rh", "Rh", "Rh", "Rh", "W", "Rh", "Rh", "W", "Rh"], "cartesian_positions_angstrom": [[0.004, 3.684, -15.178], [-2.383, 2.293, -15.263], [2.399, 2.309, -15.263], [-0.009, 0.918, -15.261], [3.193, 3.679, -13.149], [-1.584, 3.666, -13.123], [0.807, 2.314, -13.126], [0.78, 5.068, -13.125], [0.026, 5.486, -10.735], [-1.578, 2.8, -10.737], [1.551, 2.754, -10.738], [3.188, 3.68, -10.138], [-3.189, 3.68, -10.035], [-0.001, 3.68, -9.994], [-1.594, 0.919, -8.127], [1.594, 0.92, -8.095], [-0.0, 3.681, -8.074], [1.606, 2.763, -7.461], [-0.008, 0.008, -7.461], [-1.598, 2.748, -7.461], [-1.596, 2.755, -5.507], [-0.004, 0.004, -5.507], [1.6, 2.762, -5.507], [-3.188, 3.681, -4.872], [3.188, 3.681, -4.864], [-0.0, 3.681, -4.875], [-3.188, 3.682, -2.917], [3.188, 3.682, -2.917], [0.0, 3.682, -2.917], [-1.594, 2.761, -2.277], [0.0, 0.0, -2.277], [1.594, 2.761, -2.277], [-1.594, 2.761, -0.32], [0.0, 0.0, -0.32], [1.594, 2.761, -0.32], [-3.188, 3.682, 0.32], [3.188, 3.682, 0.32], [0.0, 3.682, 0.32], [-3.188, 3.682, 2.277], [3.188, 3.682, 2.277], [0.0, 3.682, 2.277], [-1.594, 2.761, 2.917], [0.0, 0.0, 2.917], [1.594, 2.761, 2.917], [-1.597, 2.77, 4.867], [0.006, 0.009, 4.87], [1.596, 2.762, 4.87], [-3.184, 3.687, 5.528], [3.189, 3.692, 5.495], [0.001, 3.686, 5.495], [-1.567, 0.928, 7.444], [0.004, 3.714, 7.443], [-3.199, 3.68, 7.499], [-4.786, 2.769, 8.082], [1.594, 2.784, 8.075], [-1.581, 2.766, 8.105], [1.765, 2.947, 9.983], [-1.341, 2.829, 10.027], [-0.515, 5.257, 10.14], [0.257, 3.005, 11.985], [-2.082, 1.484, 11.976], [-2.112, 4.301, 12.069], [0.437, 0.275, 12.236], [1.126, 4.325, 14.236], [1.091, 1.621, 14.263], [3.485, 2.95, 14.248], [-1.311, 2.927, 14.117], [0.285, 2.978, 16.376], [-2.082, 1.577, 16.378], [2.693, 1.576, 16.376], [0.31, 0.201, 16.331], [1.092, 1.588, 18.519], [1.098, 4.348, 18.525], [-1.296, 2.963, 18.509], [3.496, 2.963, 18.521], [0.297, 2.966, 20.667], [-2.089, 1.585, 20.671], [2.694, 1.585, 20.671], [0.302, 0.207, 20.678], [1.096, 1.585, 22.82], [1.093, 4.348, 22.82], [-1.292, 2.968, 22.827], [3.499, 2.97, 22.818]]}}], "notes_on_the_results": {"notes": ["in its cell the two crystals have mixed, so the interface isn't abrupt: the barrier there is that of the mixed layer found, and not of the contact's own crystal and face, and the interface energy includes the heat of that reaction, as far as this thin cell and short search let it go", "the search could add or remove atoms at the chemical potentials given, as if from a reservoir, and the interface energy includes what that gained; had the two crystals been their only source, with pure elements left over, the same cells would give 2.17 J/m², or less if those elements reacted in turn"]}, "run_times": ["structure search with the learned potential PET-MAD (83 atoms): 308 s on 16 vCPUs (Intel Xeon).", "r²SCAN relaxation in our DFT code (83 atoms): 147 s on 16 vCPUs (AMD EPYC).", "r²SCAN single point in our DFT code (83 atoms): 364 s on 16 vCPUs (Intel Xeon)."]}